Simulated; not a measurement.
{"formula": "Fe4Au", "space_group": "I4/m", "property": "optical response and colour of a metal", "method": {"name": "r²SCAN", "program": "dft", "known_error": "In our tests on 21 metals, its reflectance near 633 nm missed the measured one by 4 percentage points in the median, but by 19 to 28 in copper, TiN and AuAl₂, and in an earlier test by 38 in VN."}, "notes": ["The spectrum is that of independent particles, without local fields or spin–orbit coupling. The free electrons' damping isn't calculated, but taken as 0.1 eV. The transitions between bands are smeared by 0.1 eV, and their lifetimes, which would smooth peaks and dips, are left out.", "A reflectance is a flat surface's at normal incidence, and the colour is that of its mirror reflection in daylight. They and ε are means over polarisations. The film is free-standing and has that mean ε, and the sunlight is AM1.5G. The sphere is far smaller than the wavelength, and a value for a range is a mean over photon energy.", "r²SCAN puts the filled d bands of Au too high, so any transitions from them begin too low, in a true metal by some tenths of an eV. These are the figures of the magnetic order that is given, and can change much with that order. The plasma energy and colour can be far off if the moments are false.", "The lowest plasmon is taken as the first energy at which ε₁ rises through zero with an ε₂ under 2, or under 5 if that zero is sharp. The strongest peak of energy loss can lie far higher. Over 8 eV ε₁ often grazes zero, so the plasmon can be many eV wide, and another zero could have counted. Its energy hasn't been tested against measurement.", "The remaining notes are on the crystal's structure and ground state.", "r²SCAN puts the magnetic metals Cr, Fe and Co too low in energy beside many of their compounds, so one that has been made can seem unstable, most of all where that element is among its competing phases.", "r²SCAN can give a metal moments that are too large, or that the real one lacks, and can choose the wrong order."], "structure": {"cell": {"a": 6.496, "c": 3.105}, "sites": [["Fe", "8h", 0.1849, 0.3935, 0], ["Au", "2a", 0, 0, 0]], "relaxed_in": "r²SCAN", "starting_structure": "a calculated one from the Alexandria database"}, "values": {"unscreened_plasma_energy_of_free_electrons_eV": 6.39, "polarisation_of_plasmon_and_onset": "none, as they are those of the mean ε", "lowest_plasmon_eV": 13.1, "interband_onset_eV": null, "reflectance_percent": {"450 nm": 53, "550 nm": 55, "633 nm": 61, "650 nm": 62}, "permittivity_at_633_nm": {"ε1": -7.3, "ε2": 16}, "interband_ε2": {"0.5 eV": 64, "0.75 eV": 28, "1 eV": 23, "1.25 eV": 22, "1.5 eV": 21, "2 eV": 15, "3 eV": 14, "5 eV": 5.2}, "plasmonic_quality_−ε1/ε2_at_633_nm": 0.45, "colour_CIELAB": {"L*": 79, "a*": 3, "b*": 3, "C*": 4}, "sunlight_absorbed_by_an_opaque_piece_percent": 34, "daylight_through_a_10_nm_film_percent": 28, "width_of_hyperbolic_range_eV": 0.0, "absorption_of_a_small_sphere_in_water_um2_per_um3": {"400 to 700 nm": 18, "700 to 1350 nm": 5.0}, "mean_interband_ε2_from_800_to_2500_nm": 28}, "ground_state": {"method": "r²SCAN", "program": "dft", "energy_above_hull_meV_per_atom": 40, "magnetic_order": "ferromagnetic"}, "notes_on_the_results": {"notes": ["The free electrons' plasma energy is 6.39 eV (6.4 across c and 6.5 along c). The mean ε₁ first rises through zero at 5.95 eV, but with an ε₂ of 5.2 that is too damped to count as a plasmon. The lowest zero that is sharp, or has little loss, is the plasmon at 13.10 eV.", "The mean ε₂ of the transitions between bands is already over 1 at 0.3 eV, the lowest energy that is looked at, so no onset is given. A clear window, in which it stays under 1 just above the plasmon, is looked for only where the plasmon lies under 5 eV.", "At 633 nm, depending on the polarisation, it reflects 59% across c and 65% along c, a contrast of 5 points by the unrounded values.", "The absorption of a small sphere of it in water has no strong, clear peak between 0.5 and 5 eV, but rises to 84 μm² per μm³ by 5 eV. The sphere's plasmon needs ε₁ near −3.5 and a small ε₂.", "From 5.61 eV to 6.31 eV, ε₁ is negative for one polarisation and positive for another, and that is the widest of several such stretches. But to count as hyperbolic it has to be larger in size than ε₂ in both, and no such range is 0.05 eV wide. Within that stretch it comes nearest at 6.08 eV, where ε is 0.46 + 5.5i across c and −0.70 + 5.2i along c."]}, "run_times": {"this_property": ["r²SCAN single point with independent-particle optics (5 atoms, 1,280 k-points, 640-point k-mesh for the optics, 91 bands, k·p interpolation between the k-points, spin-polarised): 3.7 min on 4 vCPUs (Intel Xeon)."]}}